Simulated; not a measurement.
{"subject": "a clean grain boundary", "material": "Ag (fcc)", "boundary": "Σ25 (430)[001] symmetric tilt boundary", "method": "Plane-wave PAW DFT in our DFT code, at 0 K, without vibrations or spin–orbit coupling. The cell is a periodic bicrystal of 62 atoms, with two equivalent boundaries about 13 Å apart. r²SCAN relaxed its atoms (to 0.01 eV/Å, from a shaken start in place of the program's test for saddles) and its third vector, with the other two held at r²SCAN's bulk lattice. The boundary's energy is the bicrystal's excess over the perfect crystal, on the same k-points in the plane. The work of separation is the energy to part one boundary into two faces in the same repeat, so it has no plastic work and no larger reconstruction. The faces are as the cut leaves them, and may keep part of the boundary. r²SCAN relaxed the faces on a coarser mesh, and their energy is on the bicrystal's. The values in PBEsol and RPBE are single points on r²SCAN's structures, scaled evenly to each method's own bulk volume. The bicrystal's mesh has 90 k-points, a Gaussian smearing of 0.15 eV is extrapolated to none, and the smooth cutoff's middle is 450 eV in r²SCAN, 450 eV in PBEsol and 450 eV in RPBE. The search for lower electronic states was on for these energies.", "search": "Potentials only proposed the structures. 2,571 trials, many with annealing, varied the grains' slide and the boundary's number of atoms, in repeats of up to 2 coincidence cells. Most ran on the learned potential NEP89, and the learned potential PET-MAD ranked the best. The first two searches, which were independent, ended on the same energy. r²SCAN relaxed 6 candidates, and this is the lowest that ended soundly, or the simplest within 0.003 J/m² plus 0.7% of it. The cut is the weakest that the potential found among 47 flat and wavy ones, with the two weakest compared in r²SCAN.", "lab_check": "This sort missed its lab check, of clean boundaries in metals. The median of three of our higher-energy boundaries stood for a polycrystal. The energies were measured hot, and ours are at 0 K. Works of separation are unchecked.", "our_tests": "These are of samples from all our crystals. Of 62 boundaries searched again, about three times as long and from other seeds, 4 fell by 3 to 5% in energy and no other by over 1%. In 30, grains 1.7 times as thick changed the energy by 1.3% on average (at most 6.5%), and the excess volume by 0.03 Å (10% of its mean). Relaxing 13 again, with no symmetry and the program's own tolerances and test for saddles, left 12 within 0.5%, while one grain of the other transformed. On six, VASP's r²SCAN was within 3% of our DFT code's in the work of separation, and in the energy within 4%, or 0.003 J/m² for a twin of 0.02.", "doubts": ["Some of these results are doubtful; see the notes after them."], "geometry": {"relation": "The upper grain is the lower one turned by 180° about the boundary's normal.", "disorientation_deg": 16.3, "lower_grain's_directions": {"x": "[001]", "y": "[3-40]"}, "r²SCAN_lattice_constants_A": [4.105, 4.105, 4.105], "in_series": ["symmetric tilt about [001], at 73.7° (the tilt angle, which is 0° on (100))"]}, "boundary_energy_J_m2": {"r²SCAN": 0.422, "PBEsol": 0.496, "RPBE": 0.338}, "work_of_separation_J_m2": {"r²SCAN": 1.8, "PBEsol": 1.98, "RPBE": 1.05}, "agreement": "The methods agree on the sign of the boundary's energy, and span 37% of r²SCAN's value. The methods agree on the sign of the work of separation, and span 52% of r²SCAN's value.", "r²SCAN_plain_faces": {"about": "r²SCAN relaxed the perfect crystal's slab, 14 Å thick or more and in its smallest repeat, at the flat cut on this plane that the potential found weakest. Where the grains' planes differ, it's the mean of their two slabs. The work to those faces is the work of that cleaving less the boundary's energy.", "work_of_cleaving_the_perfect_crystal_J_m2": 2.24, "work_of_separation_to_those_faces_J_m2": 1.82}, "r²SCAN_form": {"about": "A bond joins atoms within 3.5 Å. An atom is disturbed if its nearest shells, of twelve or more atoms, lie, as a root mean square, over a tenth of the shortest bond from their places in either grain. A hole's radius is the distance from its middle to the nearest nucleus. Counts are for one boundary.", "excess_volume_A3_per_A2": 0.19, "repeat_in_coincidence_cells": 1, "repeat's_area_A2": 42.1, "the_boundary's_plane_is": "a mirror", "disturbed_atoms_per_nm2": 16.6, "net_bonds_missing_per_nm2": 7.1, "bonds_cut_in_separation_per_nm2": 45.1, "shortest_distances_A": {"bicrystal": {"Ag–Ag": 2.64}, "bulk": {"Ag–Ag": 2.9}}, "roomiest_hole's_radius_A": {"bicrystal": 2.25, "bulk": 2.05}}, "r²SCAN_sites": {"about": "The 12 most disturbed of the boundary's unlike sites, and then the bulk's.", "columns": ["element", "height_over_the_boundary_A", "in_each_repeat", "bonds", "shortest_bond_A", "mean_bond_A", "voronoi_volume_A3", "bader_charge_e"], "rows": [["Ag", 1.32, 2, 10, 2.64, 2.82, 17.1, -0.03], ["Ag", 0.0, 1, 13, 3.03, 3.07, 20.3, 0.03], ["Ag", 0.0, 1, 11, 2.82, 2.87, 17.6, 0.0], ["Ag", 2.01, 2, 11, 2.74, 2.94, 18.8, 0.01], ["Ag", 0.0, 1, 12, 2.87, 2.93, 17.7, 0.0], ["Ag", 1.43, 2, 12, 2.83, 2.9, 17.2, 0.01], ["Ag", 1.47, 2, 12, 2.81, 2.94, 18.0, -0.01], ["Ag", 4.01, 2, 12, 2.72, 2.91, 17.2, 0.0], ["Ag", 2.81, 2, 12, 2.82, 2.89, 17.0, 0.0], ["Ag", 3.15, 2, 12, 2.81, 2.94, 17.8, 0.0], ["Ag", 4.99, 2, 12, 2.79, 2.92, 17.4, 0.01], ["Ag", 2.9, 2, 12, 2.83, 2.91, 17.4, 0.0], ["Ag", "bulk", null, 12, 2.9, 2.9, 17.3, 0.0]]}, "r²SCAN_other_forms": [{"repeat_in_coincidence_cells": 2, "boundary_energy_J_m2": 0.419, "excess_volume_A3_per_A2": 0.22}, {"repeat_in_coincidence_cells": 2, "boundary_energy_J_m2": 0.426, "excess_volume_A3_per_A2": 0.18}], "r²SCAN_structure": {"about": "The relaxed bicrystal, in Cartesian Å. One boundary lies at z = 12.91, and the other at about 0.", "cell": [[4.105, 0.0, 0.0], [2.053, 10.263, 0.0], [0.0, 0.0, 25.826]], "atoms": ["Ag 2.05 9.74 0.00", "Ag 2.05 6.67 0.00", "Ag 2.05 3.69 0.00", "Ag 4.11 2.21 1.32", "Ag 4.11 5.11 1.43", "Ag 4.11 8.03 1.47", "Ag 2.05 0.53 2.01", "Ag 2.05 3.47 2.81", "Ag 2.05 6.39 2.90", "Ag 2.05 9.26 3.15", "Ag 4.11 1.80 4.01", "Ag 4.11 4.73 4.29", "Ag 4.11 7.64 4.42", "Ag 2.05 0.19 4.99", "Ag 2.05 3.05 5.62", "Ag 2.05 5.97 5.77", "Ag 2.05 8.86 6.09", "Ag 4.11 1.41 6.82", "Ag 4.11 4.29 7.14", "Ag 4.11 7.22 7.30", "Ag 4.11 10.08 7.92", "Ag 2.05 2.63 8.49", "Ag 2.05 5.53 8.62", "Ag 2.05 8.46 8.91", "Ag 4.11 1.00 9.76", "Ag 4.11 3.87 10.02", "Ag 4.11 6.79 10.10", "Ag 4.11 9.73 10.90", "Ag 2.05 2.23 11.45", "Ag 2.05 5.15 11.49", "Ag 2.05 8.06 11.60", "Ag 4.11 0.53 12.91", "Ag 4.11 3.59 12.91", "Ag 4.11 6.57 12.91", "Ag 2.05 8.06 14.23", "Ag 2.05 5.15 14.34", "Ag 2.05 2.23 14.38", "Ag 4.11 9.73 14.92", "Ag 4.11 6.79 15.72", "Ag 4.11 3.87 15.81", "Ag 4.11 1.00 16.07", "Ag 2.05 8.46 16.92", "Ag 2.05 5.53 17.20", "Ag 2.05 2.63 17.34", "Ag 4.11 10.08 17.91", "Ag 4.11 7.22 18.53", "Ag 4.11 4.29 18.69", "Ag 4.11 1.41 19.00", "Ag 2.05 8.86 19.74", "Ag 2.05 5.97 20.05", "Ag 2.05 3.05 20.21", "Ag 2.05 0.19 20.83", "Ag 4.11 7.64 21.40", "Ag 4.11 4.73 21.54", "Ag 4.11 1.80 21.82", "Ag 2.05 9.26 22.67", "Ag 2.05 6.39 22.93", "Ag 2.05 3.47 23.02", "Ag 2.05 0.53 23.82", "Ag 4.11 8.03 24.36", "Ag 4.11 5.11 24.40", "Ag 4.11 2.21 24.51"]}, "notes_on_the_results": {"doubts": ["The grains are distorted even in their middles (an atom's neighbours lie up to 0.14 Å from their places), so the two boundaries interact. ", "Its other forms may differ from it only in their grains' thickness."]}, "run_times": ["search for the boundary's low forms, on the learned potential NEP89 (in LAMMPS) and the learned potential PET-MAD, 2 runs: 881 to 897 s each on 16 vCPUs (AMD EPYC, Intel Xeon).", "r²SCAN relaxation of the bulk, in our DFT code (1 atoms): 17 s on 16 vCPUs (AMD EPYC).", "r²SCAN relaxation of one form of the boundary, with single points of it and of the perfect crystal, in our DFT code, 6 runs (62 to 126 atoms): 153 to 1,007 s each on 16 vCPUs (AMD EPYC, AMD EPYC 9755, Intel Xeon, Intel Xeon 6975P-C).", "r²SCAN single points of the bicrystal and the perfect crystal, in our DFT code (62 atoms): 1,076 s on 16 vCPUs (Intel Xeon).", "search for the weakest cut, on the learned potential PET-MAD (62 atoms): 46 s on 16 vCPUs (Intel Xeon).", "r²SCAN relaxation and single point of the cleaved cell, in our DFT code, 3 runs (35 to 62 atoms): 553 to 2,087 s each on 16 vCPUs (AMD EPYC, Intel Xeon).", "PBEsol relaxation of the bulk, in our DFT code (1 atoms): 20 s on 16 vCPUs (AMD EPYC).", "PBEsol single points of the bicrystal and the perfect crystal, in our DFT code (62 atoms): 251 s on 16 vCPUs (AMD EPYC).", "PBEsol single point of the cleaved cell, in our DFT code (62 atoms): 535 s on 16 vCPUs (AMD EPYC).", "RPBE relaxation of the bulk, in our DFT code (1 atoms): 13 s on 16 vCPUs (AMD EPYC).", "RPBE single points of the bicrystal and the perfect crystal, in our DFT code (62 atoms): 310 s on 16 vCPUs (AMD EPYC).", "RPBE single point of the cleaved cell, in our DFT code (62 atoms): 928 s on 16 vCPUs (Intel Xeon).", "r²SCAN single points of the bicrystal and the perfect crystal, in our DFT code, 2 runs (124 to 126 atoms): 1,137 to 2,406 s each on 32 vCPUs (Intel Xeon).", "search for the perfect crystal's weakest flat cut, on the learned potential PET-MAD (35 atoms): 19 s on 8 vCPUs (AMD EPYC)."]}